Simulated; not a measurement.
{"formula": "C14H13NO4", "space_group": "Pc", "property": "spin–orbit splittings at the band edges", "method": {"name": "r²SCAN with spin–orbit coupling", "program": "dft", "known_error": "In our tests on 11 semiconductors with no atom heavier than tellurium, r²SCAN's split-off energies were typically 5% under the measured ones (in Carrier and Wei, arXiv:cond-mat/0403409), while its gaps are usually too narrow, and its spin splittings have had only one test against measurement (Sakano et al., arXiv:1205.3005)."}, "notes": ["The bands, and so the gap, were made self-consistent with spin–orbit coupling, with no atom moved.", "Coordinates of k are in the reciprocal axes of the conventional cell.", "The remaining notes are on the crystal's structure and ground state.", "In a crystal of molecules, the gap in r²SCAN+rVV10 was typically 35 to 45% narrower than by G₀W₀ in our tests."], "values": {"r²SCAN_gap_without_the_coupling_eV": 2.81, "r²SCAN_gap_with_the_coupling_eV": 2.81, "valence_top_at": "zone-boundary point k = (0.5, 0, 0)", "conduction_bottom_at": "near k = (0.21, 0.02, −0.48)", "valence_spin_splitting_meV": 0, "valence_spin_splitting_coefficient_α_eV_Å": "under 0.05", "conduction_spin_splitting_meV": 0}, "structure": {"cell": {"a": 6.369, "b": 12.889, "c": 7.19, "beta": 100.13}, "sites": [["C", "2a", 0, 0.0214, 0], ["C", "2a", 0.0277, 0.1622, 0.5077], ["C", "2a", 0.066, 0.3051, 0.0314], ["C", "2a", 0.2119, 0.0289, 0.0886], ["C", "2a", 0.2269, 0.3577, 0.9769], ["C", "2a", 0.2395, 0.1542, 0.5984], ["C", "2a", 0.2452, 0.4707, 0.9793], ["C", "2a", 0.2699, 0.1395, 0.1144], ["C", "2a", 0.3359, 0.0577, 0.6398], ["C", "2a", 0.48, 0.3933, 0.4184], ["C", "2a", 0.6317, 0.3611, 0.5942], ["C", "2a", 0.8779, 0.3505, 0.0997], ["C", "2a", 0.9033, 0.0739, 0.4568], ["C", "2a", 0.9147, 0.1276, 0.964], ["H", "2a", 0.3309, 0.2241, 0.6369], ["H", "2a", 0.3576, 0.3156, 0.9343], ["H", "2a", 0.3315, 0.3495, 0.3993], ["H", "2a", 0.5003, 0.0524, 0.7105], ["H", "2a", 0.5506, 0.3848, 0.292], ["H", "2a", 0.5616, 0.376, 0.7194], ["H", "2a", 0.6643, 0.2781, 0.589], ["H", "2a", 0.7385, 0.0808, 0.3865], ["H", "2a", 0.7828, 0.4029, 0.6078], ["H", "2a", 0.7643, 0.2907, 0.1216], ["H", "2a", 0.7982, 0.408, 0.0009], ["H", "2a", 0.9326, 0.3916, 0.2329], ["H", "2a", 0.9596, 0.2387, 0.4775], ["O", "2a", 0.1182, 0.4671, 0.5224], ["O", "2a", 0.4308, 0.4975, 0.9265], ["O", "2a", 0.4375, 0.177, 0.1891], ["O", "2a", 0.7398, 0.1548, 0.8851], ["N", "2a", 0.0832, 0.1956, 0.0365]], "relaxed_in": "r²SCAN+rVV10", "starting_structure": "a measured one from the Crystallography Open Database"}, "ground_state": {"method": "r²SCAN+rVV10", "program": "dft", "energy_above_hull_meV_per_atom": 203, "magnetic_order": "none"}, "notes_on_the_results": {"notes": ["Without the coupling, neither edge is a threefold level that lies clear of the other bands, so no split-off energy is given.", "Spins at the valence edge: the band's two branches lie within 1 meV of each other. Near the zone-boundary point k = (0.5, 0, 0) they have no splitting that is linear in k, or one with a coefficient under 0.05 eV Å.", "Spins at the conduction edge: the band's two branches lie within 1 meV of each other. The edge is a valley away from the k-points at which time reversal makes them meet, so it has no linear coefficient."]}, "run_times": {"this_property": ["r²SCAN single point, 2 runs (64 atoms): 8 s (18 k-points) and 30 s (72 k-points) on 16 vCPUs (AMD EPYC).", "r²SCAN single point with band energies, 2 runs (64 atoms, 18 k-points): 19 s (bands at 28 k-points) and 40 s (bands at 76 k-points) on 16 vCPUs (AMD EPYC).", "r²SCAN+SOC single point with band energies (64 atoms, 18 k-points, with a search for the band edges over many further k-points): 1.9 min on 16 vCPUs (AMD EPYC).", "Together these used 56 vCPU-minutes."]}}